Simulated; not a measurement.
{"step": "Al(CH3)2ClI* → Al(CH3)2Cl* + I*", "face": "η₂-CuAl(001)", "about": "Part of a network of reactions for the thermal atomic layer deposition of CuAl on itself. The slab was cut from the crystal at rev-vdW-DF2's lattice (a = 12.064, b = 4.085, c = 6.914 Å), and is 11.3 Å thick, with its lowest 70% of atoms held and Al and Cu outermost. That cell is monoclinic, with β = 124.9°. In rev-vdW-DF2 it had the lowest surface energy of 43 endings of 6 low-index faces that aren't polar, each in its smallest cell, at chemical potentials midway between those of the film's equilibria with its two neighbouring solids. In rev-vdW-DF2's tests of this slab with Cl, CO and an adatom, a finer k-mesh than the energies' moved an energy of adsorption by up to 0.02 eV (1.6%), a wider cell (where the site was the same) by 0.01 eV (1.1%), and more held layers by 0.05 eV (3.6%), where the percentages are of those energies' mean size. The film is taken to be this form of the crystal, though it may grow in another, or be amorphous.", "method": "Plane-wave PAW DFT in our DFT code. rev-vdW-DF2 made the structures and vibrations, from starts that learned potentials proposed, and r²SCAN+rVV10, optB88-vdW and RPBE are single points on those structures. optB88-vdW is close kin to rev-vdW-DF2, so their agreement shows little, and RPBE has no dispersion, so it binds large fragments too weakly. A star marks what is adsorbed. Each fragment is alone in its cell on a clean face, where a film that grows is crowded and rough. Energies are electronic, with no zero-point energy unless they say so. The slab is Al60Cu55, with its lowest 80 atoms held, in a cell of 1.23 nm² by 30 Å, with a dipole correction. Its k-mesh is 2×2 shifted for structures and 3×3 shifted for energies, which are extrapolated from a Gaussian smearing of 0.2 eV. Each energy had a search for lower electronic states. rev-vdW-DF2's also tested for a magnet, and the other methods have spin only where it found one. Wavenumbers are with the slab held still, so by the reduced mass the stretch of a bond to one of its atoms is too low, by up to about half where that atom is much the lighter. Reactants and products are each at their lowest found, and apart, from runs that aren't among those timed here. For a metal complex that any cycle doses, a whole silane, H2, O2, O3 and N2O, that is only among the forms in which it lands from the gas. Atoms count as bonded within 1.22 times the sum of their covalent radii plus 0.1 Å, and hollows of different stacking aren't told apart.", "search": "The learned potential PET-MAD began 18 scans and 40 guesses with the bonds half made, and refined the lowest, which it also tried at 24 other places. Another learned potential climbed from 32 copies of the lowest tops. DFT tried 4 of the lowest paths, and a lower one may exist. Moves between sites and conformers are taken to be faster than the step. One calculator jumped between all these structures, which is the likely cause of any warning on its trajectory's energy.", "known_errors": ["Against 15 barriers of small molecules on Ru, Rh, Ir and NiAl, derived from measurements (three are those of functionals that match molecular beams, one of them RPBE), the mean absolute error was 0.41 eV (46% of the mean size) in rev-vdW-DF2, 0.50 (55%) in r²SCAN+rVV10, 0.35 (39%) in optB88-vdW and 0.16 (18%) in RPBE. On average rev-vdW-DF2 put the 7 from the gas 0.56 eV (77%) too low, the 5 splittings on the surface 0.29 eV (31%) too low and the 3 recombinations 0.28 eV (22%) too high. In rev-vdW-DF2, 29 differences between them of over 0.2 eV (0.87 on average) were 58% off, and 86% had the right sign. So rev-vdW-DF2 missed our pass mark (0.2 eV and 25%, with differences under 50% off and 85% right in sign). RPBE met it. Trends between faces are barely tested. No measured case had a halogen, a precursor or a large ligand, or was on Mo or a silicide.", "In all 26 whole reactions that were checked against tabulated enthalpies (of metal halides, carbonyls and RuO₄), all four methods put the way from the gaseous precursor to the film too far uphill, by a mean 1.6 to 1.9 eV a molecule (47% to 57% of the mean size). Their spread doesn't show this error, and how it's shared among the steps is unknown.", "A random 162 steps were searched again on PET-MAD alone, about three times as hard and from another seed. In rev-vdW-DF2 its top was over 0.1 eV lower (about 14% of a typical barrier) in 24, and that much higher in 11. Only 10 of the lower ones were converged saddles that lead to the products, and those were at most 0.5 eV lower.", "As a test of the program alone, VASP made r²SCAN+rVV10 single points on the same structures for 1099 steps of smaller fragments without spin. Its barriers differed from our DFT code's by a mean 0.004 eV (0.6% of their mean size), and by at most 0.03."], "outcome": "The top is a saddle that was converged on DFT's forces, with a negative curvature along its mode. DFT relaxations from its two sides gave the structures before and after it. Those could stop at 0.05 eV/Å, so either may be a shelf and no true minimum.", "top_above_the_reactants_eV": {"rev-vdW-DF2": 0.42, "r²SCAN+rVV10": 0.5, "optB88-vdW": 0.45, "RPBE": 0.47, "range": "0.08 eV, 17% of their mean size (0.08 eV without RPBE)"}, "reaction_energy_eV": {"rev-vdW-DF2": -0.37, "r²SCAN+rVV10": -0.44, "optB88-vdW": -0.3, "RPBE": -0.24, "range": "0.20 eV, 59% of their mean size (0.14 eV without RPBE)", "signs": "agree"}, "rates": {"about": "By transition-state theory, at kT/h over the highest in free energy of the top and the two sides, with no tunnelling, diffusion or count of equivalent paths. Where two fragments meet, a constant is per site, and is to be multiplied by both coverages. The adsorbate's atoms vibrate harmonically on a rigid slab, with imaginary modes and those under 50 cm⁻¹ raised to that, which understates the entropy of what is loosely bound.", "°C": [200, 300, 400], "forward": {"rev-vdW-DF2_zero_point_change_to_the_top_eV": -0.01, "rev-vdW-DF2_prefactor_over_the_top_at_300_°C_per_s": "4.5e+12", "log10_rate_constant_per_s": {"rev-vdW-DF2": [8.3, 9.1, 9.6], "r²SCAN+rVV10": [7.5, 8.4, 9.0], "optB88-vdW": [8.0, 8.8, 9.4], "RPBE": [7.7, 8.6, 9.2], "range": [0.8, 0.7, 0.6], "range_without_RPBE": [0.8, 0.7, 0.6]}}, "backward": {"rev-vdW-DF2_zero_point_change_to_the_top_eV": 0.0, "rev-vdW-DF2_prefactor_over_the_top_at_300_°C_per_s": "1.4e+13", "log10_rate_constant_per_s": {"rev-vdW-DF2": [4.7, 6.2, 7.3], "r²SCAN+rVV10": [3.1, 4.9, 6.1], "optB88-vdW": [5.2, 6.6, 7.6], "RPBE": [5.6, 6.9, 7.9], "range": [2.5, 2.0, 1.8], "range_without_RPBE": [2.1, 1.7, 1.5]}}}, "in_rev-vdW-DF2": {"apart": {"Al(CH3)2ClI*": "Cl to 1 Al; I to 1 Al", "Al(CH3)2Cl*": "Al to 2 Al and 1 Cu; C to 1 Al; Cl to 1 Al", "I*": "I to 2 Al"}, "along_the_path": {"before": {"eV_against_the_top_on_the_structures_mesh": -0.35, "parting_Al1–I11_Å": 2.74, "bonded": "Cl to 1 Al; I to 1 Al"}, "top": {"eV_against_the_top_on_the_structures_mesh": 0.0, "parting_Al1–I11_Å": 3.01, "bonded": "Cl to 1 Al; I to 1 Al"}, "after": {"eV_against_the_top_on_the_structures_mesh": -0.57, "parting_Al1–I11_Å": 3.67, "bonded": "Al to 1 Al and 1 Cu; Cl to 1 Al; I to 2 Al"}}, "at_the_top": {"bonds_to_the_slab_Å": {"Cl10–Al(s)": [2.32], "I11–Al(s)": [2.76]}, "own_bonds_Å": {"Al1–C2": 1.96, "Al1–C6": 1.96, "Al1–Cl10": 2.4, "Al1–I11": 3.01}, "bader_charge_e": -0.93, "bader_charges_e": {"Al1": 2.12, "C2": -0.71, "C6": -0.72, "Cl10": -0.9, "I11": -0.72}, "work_function_eV": {"clean": 4.09, "with_it": 4.28}, "largest_move_of_a_slab_atom_Å": 0.34, "wavenumbers_cm-1": "51i 24 29 42 56 84 91 102 107 118 139 153 174 223 254 532 590 658 692 692 695 1171 1176 1388 1391 1398 1403 2926 2927 2997 3004 3014 3016", "structure_Å": "Al1 0.00 0.00 3.12; C2 -1.63 0.71 3.96; H3 -2.07 -0.01 4.66; H4 -2.39 0.95 3.20; H5 -1.39 1.64 4.50; C6 1.62 -0.88 3.79; H7 2.40 -0.14 4.02; H8 1.37 -1.43 4.72; H9 2.02 -1.60 3.07; Cl10 0.85 2.09 2.29; I11 -1.45 -2.56 2.51; Al(s) 0.29 1.35 0.17; Al(s) -1.21 -1.21 0.12"}}, "run_times": ["a search for a fragment's poses with the learned potential PET-MAD (126 atoms): 1,134 s on 16 vCPUs (Intel Xeon).", "a search for a step's saddles with the learned potential PET-MAD (126 atoms): 2,357 s on 16 vCPUs (AMD EPYC).", "rev-vdW-DF2 search for a saddle and its ends in our DFT code, with the learned potential PET-MAD choosing the steps, 2 runs (126 atoms): 1,383 to 1,889 s each on 16 vCPUs (Intel Xeon).", "rev-vdW-DF2 relaxation of a slab in our DFT code (115 atoms): 109 s on 16 vCPUs (Intel Xeon).", "rev-vdW-DF2 single point on a slab in our DFT code, with a search for lower electronic states, 3 runs (115 to 126 atoms): 36 to 725 s each on 16 vCPUs (AMD EPYC, Intel Xeon).", "r²SCAN+rVV10 single point on a slab in our DFT code, with a search for lower electronic states, 2 runs (115 to 126 atoms): 228 to 277 s each on 16 vCPUs (AMD EPYC).", "optB88-vdW single point on a slab in our DFT code, with a search for lower electronic states, 2 runs (115 to 126 atoms): 135 to 156 s each on 16 vCPUs (Intel Xeon).", "RPBE single point on a slab in our DFT code, with a search for lower electronic states, 2 runs (115 to 126 atoms): 72 to 85 s each on 16 vCPUs (AMD EPYC).", "searches for saddles and their ends with a learned potential, and not DFT (126 atoms): 27 s on one shared H100.", "rev-vdW-DF2 force constants of an adsorbate by finite differences in our DFT code, 2 runs (126 atoms): 867 to 1,341 s each on 16 vCPUs (AMD EPYC)."]}